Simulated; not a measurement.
{"formula": "K2TeI6", "space_group": "P2_1/c", "property": "doping limits", "method": {"name": "r²SCAN+rVV10 supercells of the charged native defects, at one k-point, corrected for their size, and set against HSE06's band edges", "program": "VASP 6.6.1, with our DFT code for the band edges and the permittivity, and pydefect 0.10.1 for the correction", "known_error": "Where two crystals' limits differed by 0.75 eV or more, the one with the lower value had reached the higher measured carrier density in 26 of 26 p-type pairs, mostly against three oxides, and 36 of 47 n-type ones, and in wide gaps the limits can be too hopeful by 0.7 eV or more."}, "notes": ["The limits are from vacancies of K, Te and I; the vacancy of a whole TeI₆ ion; interstitial K, Te and I; the antisites I on K, I on Te, K on I, Te on I, Te on K and K on Te. Net charges are in brackets, with any spin. With its electrons paired, each is taken at its usual charges, or, if it has none, at growing charges of both signs, up to one that is too great for it, and beyond 4 only as far as its ions' full charges lead. Unpaired electrons are tried where one of those states has a level for them. A listed state needn't be the defect's stable one anywhere in the gap, and at a high charge may include carriers that the host traps beside it. No molecular ion was calculated as an interstitial. The supercell has 54 atoms, and its images lie 11.4 Å apart. There, at one mean-value k-point, away from Γ, VASP relaxed 106 defect structures with PBEsol, and then, with r²SCAN+rVV10, each defect's best at each charge that it held. A relaxation stops, often at its first step in the second functional, once it is predicted to gain under 4 meV more in the first or 8 meV in the second, and that gain is counted. One that runs out of steps may have up to 50 meV left. The size correction (after Kumagai and Oba) uses a static permittivity of 8.2 to 8.8 by axis.", "A limit is the Fermi level at which the first of these native defects costs nothing, and says nothing of whether a dopant dissolves or is shallow. The growth may be as rich in I as the element is at 0 K, and isn't limited by the hot gas.", "The remaining notes are on the crystal's structure and ground state.", "The gap of a halide in r²SCAN+rVV10 is typically 25 to 35% too narrow, by our tests.", "With spin–orbit coupling a gap in r²SCAN+rVV10 is usually too narrow, so it needn't be nearer the real one than the gap without."], "caution": "The crystal's structure or ground state is in some doubt; see the notes after the results.", "structure": {"cell": {"a": 7.889, "b": 8.269, "c": 13.759, "beta": 124.45}, "sites": [["K", "4e", 0.2818, 0.0854, 0.7532], ["Te", "2a", 0, 0, 0], ["I", "4e", 0.1636, 0.0047, 0.2533], ["I", "4e", 0.2307, 0.6976, 0.0382], ["I", "4e", 0.3529, 0.1968, 0.0466]], "relaxed_in": "r²SCAN+rVV10", "starting_structure": "a calculated one from the Materials Project"}, "values": {"host_band_gap_eV": 2.17, "p_type_limit_above_valence_band_eV": null, "n_type_limit_below_conduction_band_eV": 0.55, "growth_for_these_limits": "the best for each doping"}, "ground_state": {"method": "r²SCAN+rVV10", "program": "our DFT code", "energy_above_hull_meV_per_atom": 0, "magnetic_order": "none"}, "notes_on_the_results": {"notes": ["Aligned by the mean electrostatic potential, HSE06's valence-band top lies 0.21 eV below r²SCAN+rVV10's, and its conduction-band bottom 0.15 eV above r²SCAN+rVV10's, whose gap is 1.81 eV with the supercell's settings. These values leave out spin–orbit coupling, which narrows the ground state's gap by 0.24 eV. The chemical potentials are bounded by the crystal's competing phases, calculated in our DFT code with r²SCAN+rVV10 at 0 K. Any lower form of its own formula is ignored.", "p-type limit: not settled, since the whole cell rearranged around interstitial Te (6+), interstitial Te (4+), one form of I on K (2+), I on K (4+), K on I (4+), Te on I (3+), Te on I (5+), Te on I (2+), Te on K (5+) and Te on K (3+), which might pin first. The structures that did settle put it at −0.18 eV or more, counted from the valence-band top into the gap. Only with the Fermi level at that value would the I vacancy (+) cost nothing. This is with chemical potentials, counted from the elements at 0 K, of −3.53 eV for K, −0.65 eV for Te and 0.00 eV for I, in equilibrium with elemental I and solid TeI₄ from the Materials Project.", "In that growth, with the Fermi level at the valence-band top, the formation energies, in the order in which the donors would pin it, are 0.18 eV for the I vacancy (+), 0.22 eV for interstitial I (+), 0.57 eV for K on I (2+), 0.30 eV for I on K (+, spin 1/2), 0.87 eV for I on K (2+), 0.50 eV for interstitial K (+), 1.42 eV for the TeI₆ vacancy (2+), 0.97 eV for I on Te (+), 1.27 eV for K on I (+, spin 1/2) and 1.31 eV for Te on I (+). Where a defect costs more at a greater charge, by these energies it never takes that charge with the Fermi level in the gap. Around the I vacancy (+), its nearest Te (at first 2.95 Å away) moves about 0.25 Å outwards, and its 2 nearest K (at first 3.52 to 3.54 Å away) move about 0.2 Å outwards.", "n-type limit: 0.55 eV, counted from the conduction-band bottom into the gap. With the Fermi level there, the K vacancy (−) costs nothing. This is in the growth that favours n-type doping most, with chemical potentials, counted from the elements at 0 K, of −3.15 eV for K, 0.00 eV for Te and −0.24 eV for I, in equilibrium with elemental Te and solid KI from the Materials Project.", "In that growth, with the Fermi level at the conduction-band bottom, the formation energies, in the order in which the acceptors would pin it, are −0.55 eV for the K vacancy (−), 0.17 eV for K on Te (3−), 0.06 eV for Te on I (−), 0.64 eV for the Te vacancy (4−), 0.40 eV for I on K (2−), 0.24 eV for the I vacancy (−), 0.49 eV for Te on I (2−, spin 1/2), 0.80 eV for the Te vacancy (3−, spin 1/2), 0.90 eV for Te on I (3−), 0.91 eV for K on Te (2−, spin 1/2), 1.46 eV for I on Te (2−, spin 1/2), 0.78 eV for I on K (−, spin 1/2), 0.98 eV for interstitial I (−) and 1.64 eV for I on Te (−). Where a defect costs more at a greater charge, by these energies it never takes that charge with the Fermi level in the gap. For I on Te (3−), I on Te (5−), K on I (2−), K on I (4−) and a lower form of Te on I (3−) there is only a rough estimate from PBEsol, by which each would pin the Fermi level later. Around the K vacancy (−), its 8 nearest I (at first 3.52 to 3.86 Å away) move by under 0.05 Å on average.", "I on Te (3+) and I on Te (2+) are left out, since each doesn't hold that charge here, and takes electrons from the valence band or from distant atoms. I on K (4−) is left out, since it doesn't hold that charge here, and gives electrons to the conduction band or to distant atoms. Whether a defect holds a charge was tested only in PBEsol or r²SCAN, so a state that is left out might be held with the Fermi level between r²SCAN's band edge and HSE06's. A hole or an electron in a wide orbital that is made of a band's own states is taken to move with that band's edge from r²SCAN to HSE06. The formation energies above include that change, which is 0.42 eV for I on K (2+), 0.29 eV for Te on I (3−) and 0.15 eV for Te on I (2−, spin 1/2).", "The remaining notes are on the crystal's structure and ground state.", "Only estimates put some other structures of this formula higher, so one may still be lower. They rest partly on a stored DFT result in our DFT code's r²SCAN, shifted by a fit to the scale of our DFT code's r²SCAN+rVV10, and partly on a structure that a learned potential relaxed, and DFT didn't.", "The ground state's band edges weren't searched for again with spin–orbit coupling, so its gap with that may be too wide."]}, "run_times": {"this_property": ["Our DFT code, r²SCAN single point (18 atoms, 18 k-points): 20 s on 4 vCPUs (AMD EPYC).", "Our DFT code, r²SCAN single point (18 atoms, 60 k-points): 16 s on 16 vCPUs (AMD EPYC).", "Our DFT code, r²SCAN single point with band energies, 6 runs (18 atoms): from 9 s (36 k-points, bands at 4 k-points) to 25 s (18 k-points, bands at 56 k-points) on 16 vCPUs (AMD EPYC), summing to 86 s.", "Our DFT code, HSE06 single point with band energies (18 atoms, 18 k-points, bands at 4 k-points): 3.4 min on 32 vCPUs (AMD EPYC).", "Our DFT code, r²SCAN DFPT Γ-point phonons, permittivity and Born charges with their ground state (18 atoms, 24 k-points, further k-points of its own for the field's response): 3.5 min on 16 vCPUs (Intel Xeon).", "pydefect, finite-size charge corrections, 130 runs: 1 to 3 s each on 4 vCPUs, summing to 5.2 min.", "Its runs, timed or not, include those on the perfect crystal, and any on an element, but not those behind its hull of competing phases."]}}